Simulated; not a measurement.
{"kind": "the pinning of a ferroelectric domain wall by a point defect", "material": "HfO₂", "phase": "the polar orthorhombic phase (Pca2₁), with its long axis a, its polar and spacer layers of oxygen stacked along b, and its polar axis c. Its non-polar parent is taken as the cubic fluorite", "condition": "on its own relaxed lattice", "wall": "180° wall on (010), with the tetragonal pattern kept and the polar layers in register", "domains": "B is A under the operation (−a,b,−c) about a cation's site of the cubic fluorite. The tetragonal pattern is the oxygen columns' alternating shift along a.", "route": "As the wall moves, each oxygen stays within its own tetrahedron of cations.", "defect": "Ce in place of Hf, neutral", "site": "at (0, 0, 0) of the non-polar parent's cell", "method": "Plane-wave PAW DFT at 0 K, with no applied field and no zero-point energy, in our DFT code, whose builds are named with the runs below. The main method is r²SCAN+rVV10, on whose forces the structures were relaxed. The periodic cell has 216 sites and two walls, and is 45 Å long. Its vectors are held at the clean cell's, midway through a step. The defect repeats every 7.3 Å along the wall, one to 53 Å², and every energy is for that area. One wall was put at 4 places, 5.0 Å apart. At each, the defect began on its own site, wherever the switching had carried that, and its diffusion wasn't searched. Deep in a domain the defect lies 13.8 Å or more from either wall. Each time DFT relaxed it, the learned potential PET-MAD then relaxed 11 shaken copies, and DFT tried the lowest other forms that it found, and those from the wall's other places, if any. PET-MAD also relaxed up to 8 starts each time with one nearby oxygen moved by about 1 Å. DFT tried up to three low forms from those, and any like forms from the other places, short of a hop, which lowered none of the structures. A wall's stated distance leaves out any slide or lean of under a fifth of a step. At its lowest place, the host's moves and any empty site count from a clean cell whose wall lies only about there, which can shift them by 0.1 Å or more. A climbing elastic band joins each place to the next. It began on the clean wall's path, and on another too where PET-MAD found a lower one from other orders of the moving rows. The values in r²SCAN, PBEsol, LDA and HSE06 are single points on the main method's structures, stretched to each one's own lattice, which tend to agree better than separate relaxations would. At this wall the LDA can favour the form halfway through a step, where it usually has no point. So its barriers, which count from a band's ends, can lie far under its highest climbs, as they did by 21 to 69% in three alloys that are rich in Zr. Our DFT code's energies are on a shifted 2×2×1 k-mesh, at a cutoff of 540 eV (510 in HSE06). Its search for lower electronic states was on for each of those points, which were closed shells, without spin.", "numerical_checks": "For 55 cases in AlN, GaN and ZnO, a cell of 1.5 or 2 times the area, with longer columns, changed 54 bindings by 0.012 eV on average (7% of their mean size, and 0.15 eV at most, though some under 0.04 eV rose by half or more), and one by 0.22 eV, or 46% (GaN's N vacancy with a charge of +3, which took another form in the wider cell). But the barrier through the defect, less the clean wall's, fell in 46 of the 47 that have one, on average by about 100% of its mean size, and in nine enough to change its sign. For three defects in PbTiO₃, at 2.25 times the area, those two changes were 27% and 87%. For six at HfO₂'s Pbca wall, at twice the area, they were 7% and 104%, and for a charged vacancy the second changed sign. At another of HfO₂'s (010) walls three bindings fell by 8 to 38%, most for a charged vacancy that had held the wall partway through a step. So barriers, and such bindings, hold only for the cell that is named. Other walls of fluorites, and the niobates, hadn't been compared so. In 16 cases VASP's bindings on the same structures differed by 4% on average. Three times as many shaken copies changed none of 15 defects in AlN, HfO₂ and PbTiO₃ by over 1 meV, but shakes can miss a lower form altogether. Only fluorites can have had such starts, and the method says if they did. ", "series": ["The 180° wall on (010), with the tetragonal pattern kept and the polar layers in register, moving so that each oxygen stays within its own tetrahedron of cations, in HfO₂, on its own relaxed lattice, with a defect at (0, 0, 0) of the non-polar parent's cell, in a supercell of 216 sites, changing the defect", "The 180° wall on (010), with the tetragonal pattern kept and the polar layers in register, moving so that each oxygen stays within its own tetrahedron of cations, with Ce in place of a cation, neutral, at (0, 0, 0) of the non-polar parent's cell, in a supercell of 216 sites, changing the crystal"], "lab_check": "No measured wall energy, barrier or binding energy was found for HfO₂ or ZrO₂, so these values are unchecked. Of the first twelve 180° walls calculated in Hf₀.₅Zr₀.₅O₂, the main method's lowest is the one that is locally Pbca, which is the one that has been imaged (PMC8814215). That is a weak test, since earlier calculations agree. A preprint's line scans find more La at two of HfO₂'s walls than in the domains (arXiv:2603.15041), and our mark, set beforehand, was that La paired with a vacancy binds by over 0.05 eV at more than half of the walls. It does so at four of the six that were calculated, one of them by only 0.07 eV, and the other two give no binding, since the vacancy hops. That too is weak, as it tests only a sign, and our rule for telling a hop was settled after those runs.", "frame": "The wall lies in the xy plane, with the domain A above it and B below, and a step moves it upwards, so that B grows. From the non-polar parent, A's cations are shifted against its anions towards +x, and B's towards −x, and at a 90° wall both towards +z as well. A row is a line of atoms along x.", "meanings": "The binding energy is how far the lowest of the wall's places lies below the defect deep in the domain that it prefers. It's about zero or negative for a defect that repels the wall. The highest climb is the largest rise from any place to a later one as the wall passes, where steps beyond those calculated are taken to have the clean barrier.", "binding_energy_eV": {"r²SCAN+rVV10": 0.267, "r²SCAN": 0.246, "PBEsol": 0.252, "LDA": 0.292, "HSE06": 0.227}, "energy_deep_in_B_less_that_deep_in_A_eV": {"r²SCAN+rVV10": -0.001, "r²SCAN": 0.0, "PBEsol": -0.001, "LDA": -0.002, "HSE06": 0.001}, "clean_wall's_barrier_eV": {"r²SCAN+rVV10": 0.264, "r²SCAN": 0.282, "PBEsol": 0.234, "LDA": 0.191, "HSE06": 0.254}, "barrier_of_the_step_through_the_defect_upwards_and_downwards_eV": {"r²SCAN+rVV10": [0.042, 0.343], "r²SCAN": [0.057, 0.326], "PBEsol": [0.022, 0.297], "HSE06": [0.045, 0.277]}, "highest_climb_to_pass_the_defect_upwards_and_downwards_eV": {"r²SCAN+rVV10": [0.53, 0.561], "r²SCAN": [0.528, 0.553], "PBEsol": [0.486, 0.509], "LDA": [0.483, 0.51], "HSE06": [0.482, 0.494]}, "as_the_wall_passes": {"states": ["defect deep in A", "wall 8.8 Å below the defect", "top of band 1", "wall 3.8 Å below the defect", "top of band 2", "wall 1.3 Å above the defect", "top of band 3", "wall 6.2 Å above the defect", "defect deep in B"], "energies_eV": {"r²SCAN+rVV10": [0.0, 0.007, 0.293, 0.034, 0.076, -0.267, 0.105, -0.033, -0.001], "r²SCAN": [0.0, 0.007, 0.306, 0.023, 0.08, -0.246, 0.123, -0.028, 0.0], "PBEsol": [0.0, 0.006, 0.257, 0.022, 0.044, -0.253, 0.085, -0.032, -0.001], "LDA": [0.0, 0.005, 0.216, 0.031, 0.016, -0.294, 0.038, -0.039, -0.002], "HSE06": [0.0, 0.006, 0.266, 0.005, 0.05, -0.227, 0.107, -0.026, 0.001]}}, "in_r²SCAN+rVV10": {"clean_wall_energy_mJ_per_m2": 420, "single_domain": {"lattice_Å": {"a": 5.231, "b": 5.018, "c": 5.043}, "change_of_polarisation_as_the_wall_passes_by_Berry_phases_µC_per_cm2": 108.0}, "deep_in_A": {"Ce in place of Hf": {"distances_to_the_nearest_counter_ions_Å": [2.12, 2.21, 2.26, 2.26, 2.34, 2.34, 2.35, 3.02], "Bader_charge": 2.41}, "furthest_move_of_a_host_atom": "O, by 0.18 Å"}, "deep_in_B": {"Ce in place of Hf": {"distances_to_the_nearest_counter_ions_Å": [2.12, 2.21, 2.26, 2.27, 2.34, 2.34, 2.35, 3.02], "Bader_charge": 2.41}, "furthest_move_of_a_host_atom": "O, by 0.18 Å"}, "at_the_lowest_of_the_wall's_places": {"Ce in place of Hf": {"distances_to_the_nearest_counter_ions_Å": [2.13, 2.23, 2.23, 2.25, 2.36, 2.4, 2.46, 2.7], "Bader_charge": 2.42}, "furthest_move_of_a_host_atom": "O, by 0.22 Å"}}, "from_the_last_filled_level_to_the_first_empty_one_on_the_k-mesh_deep_in_A_deep_in_B_and_at_the_lowest_place_eV": {"r²SCAN+rVV10": [2.28, 2.28, 2.41], "HSE06": [3.86, 3.85, 3.94], "with_the_walls_and_no_defect": {"r²SCAN+rVV10": 4.94, "HSE06": 6.09}}, "structure_in_r²SCAN+rVV10": {"about": "The atoms within 3.9 Å of the defect at the lowest of the wall's places, in Å from it.", "atoms": ["Ce 0.000 0.000 0.000", "O -1.042 0.760 -1.697", "O -1.428 -1.125 1.288", "O 1.782 -0.873 -1.027", "O 1.204 1.249 1.433", "O 1.173 -1.577 1.310", "O -0.934 -1.954 -1.035", "O -1.409 1.476 1.380", "O 1.486 1.707 -1.467", "Hf 2.348 -0.129 2.532", "O -0.815 3.236 -0.933", "Hf -0.224 -2.530 2.491", "Hf 2.457 -2.581 0.057", "Hf 2.378 0.120 -2.659", "Hf -0.179 2.437 -2.657", "Hf -2.595 -2.529 0.072", "O 0.583 -0.709 3.512", "O -3.400 -0.795 -1.017", "Hf 2.448 2.702 0.072", "Hf -2.720 -0.084 2.494", "Hf -2.586 2.650 0.057", "Hf -0.175 2.730 2.521", "Hf -2.732 0.116 -2.671", "Hf -0.164 -2.810 -2.648"]}, "run_times": ["r²SCAN+rVV10 relaxation of the unit cell in our DFT code, with starts or steps proposed by the learned potential PET-MAD, and its Berry phases (12 atoms): 73 s on 8 vCPUs (AMD EPYC).", "r²SCAN+rVV10 relaxations and elastic bands of a clean wall in our DFT code, with starts or steps proposed by the learned potential PET-MAD (108 atoms): 2,751 s on 8 vCPUs (AMD EPYC).", "r²SCAN+rVV10 single points in our DFT code, with a search for lower electronic states (108 atoms): 905 s on 8 vCPUs (AMD EPYC).", "r²SCAN+rVV10 relaxations and elastic bands of the clean wall in the defect's cell, in our DFT code, with starts or steps proposed by the learned potential PET-MAD (216 atoms): 2,625 s on 32 vCPUs (AMD EPYC).", "r²SCAN+rVV10 relaxations of the defect with the wall at one place, in our DFT code, with starts or steps proposed by the learned potential PET-MAD, 6 runs (216 atoms): 285 to 948 s each on 16 vCPUs (AMD EPYC, Intel Xeon).", "r²SCAN+rVV10 relaxations in our DFT code, where the defect's forms at the wall's places differed, from each other's: 6 s on 16 vCPUs (AMD EPYC).", "a search by the learned potential PET-MAD for forms of the defect with one anion moved far, and r²SCAN+rVV10 relaxations in our DFT code of any low ones, 6 runs: 90 to 192 s each on 16 vCPUs (Intel Xeon).", "r²SCAN+rVV10 elastic bands of one step of the wall, in our DFT code, with starts or steps proposed by the learned potential PET-MAD, 3 runs (216 atoms): 2,770 to 4,864 s each on 16 vCPUs (AMD EPYC, Intel Xeon).", "r²SCAN+rVV10 single points in our DFT code, with a search for lower electronic states, 2 runs (216 atoms): 1,195 to 3,360 s each on 16 vCPUs (AMD EPYC, Intel Xeon).", "r²SCAN relaxation of the unit cell in our DFT code, with starts or steps proposed by the learned potential PET-MAD, and its Berry phases (12 atoms): 61 s on 8 vCPUs (AMD EPYC).", "r²SCAN single points in our DFT code, with a search for lower electronic states, 2 runs (216 atoms): 1,281 to 5,466 s each on 16 vCPUs (AMD EPYC, Intel Xeon).", "PBEsol relaxation of the unit cell in our DFT code, with starts or steps proposed by the learned potential PET-MAD, and its Berry phases (12 atoms): 63 s on 8 vCPUs (AMD EPYC).", "PBEsol single points in our DFT code, with a search for lower electronic states, 2 runs (216 atoms): 302 to 1,894 s each on 16 vCPUs (AMD EPYC).", "LDA relaxation of the unit cell in our DFT code, with starts or steps proposed by the learned potential PET-MAD, and its Berry phases (12 atoms): 55 s on 8 vCPUs (AMD EPYC).", "LDA single points in our DFT code, with a search for lower electronic states, 2 runs (216 atoms): 310 to 2,073 s each on 16 vCPUs (AMD EPYC, Intel Xeon).", "HSE06 relaxation of the unit cell in our DFT code, with starts or steps proposed by the learned potential PET-MAD (12 atoms): 63 s on 8 vCPUs (AMD EPYC).", "HSE06 single points in our DFT code, with a search for lower electronic states (216 atoms): 168 s on one H200.", "HSE06 single points in our DFT code, with a search for lower electronic states (216 atoms): 16,402 s on 32 vCPUs (AMD EPYC)."]}